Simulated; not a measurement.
{"formula": "CaTiIr2Ga", "space_group": "I-4m2", "property": "electric field gradients and quadrupole couplings", "method": {"name": "r²SCAN", "program": "dft", "known_error": "These runs use's own PAW data, which differ from the ground state's."}, "notes": ["The gradients are for atoms at rest. Vzz is the tensor's principal value of largest size. A coupling is the size of eQVzz/h, for the isotope's tabulated quadrupole moment Q (Stone, IAEA, INDC(NDS)-0833, 2021).", "Spin–orbit coupling is left out, which can move the gradients at and beside Ir. In our tests it moved some heavy elements' by next to nothing, and Bi's in Bi₂Se₃ by over half."], "caution": "Some of these results are doubtful; see the notes after them.", "values": {"sites": {"Ca": {"Vzz_1e21_V_per_m2": 3.13, "asymmetry": 0.0, "isotope": "43Ca", "quadrupole_coupling_size_MHz": 3.09, "highest_NQR_line_MHz": 0.662}, "Ti": {"Vzz_1e21_V_per_m2": 0.99, "asymmetry": 0.0, "isotope": "49Ti", "quadrupole_coupling_size_MHz": 5.91, "highest_NQR_line_MHz": 1.27}, "Ir": {"Vzz_1e21_V_per_m2": -19.7, "asymmetry": 0.7, "Vzz_axis": "along c (towards a neighbouring Ir)", "isotope": "191Ir", "quadrupole_coupling_size_MHz": 389, "highest_NQR_line_MHz": 210}, "Ga": {"Vzz_1e21_V_per_m2": 2.09, "asymmetry": 0.0, "isotope": "69Ga", "quadrupole_coupling_size_MHz": 8.65, "highest_NQR_line_MHz": 4.32}}}, "structure": {"cell": {"a": 4.085, "c": 11.143}, "sites": [["Ca", "2a", 0, 0, 0], ["Ti", "2c", 0, 0.5, 0.25], ["Ir", "4e", 0, 0, 0.3858], ["Ga", "2d", 0, 0.5, 0.75]], "relaxed_in": "r²SCAN", "starting_structure": "a calculated one from the Alexandria database"}, "ground_state": {"method": "r²SCAN", "program": "dft", "energy_above_hull_meV_per_atom": 52, "magnetic_order": "none"}, "notes_on_the_results": {"notes": ["By Löwdin's projections in the DFT code, Ir's d orbitals hold 8.13 electrons, and dxy + dx²−y² − (dxz + dyz)/2 − dz² is +0.20, with z along the axis of Vzz. These counts move charge from anions to cations, so they compare only between sites with like neighbours, and to about 0.03 electron. A positive imbalance makes Vzz more positive, but uneven p orbitals, which aren't counted, often outweigh it.", "The gradient at Ir is less sure than the known error says.", "At Ca, Ti and Ga, a coarser mesh of k-points may change the gradient by up to a quarter, or by 0.04 × 10²¹ V/m² where it is small."]}, "run_times": {"this_property": ["r²SCAN single point with electric field gradients (5 atoms, 4,000 k-points): 33 s on 4 vCPUs (Intel Xeon).", "r²SCAN single point with electric field gradients on a coarser k-mesh as a check (5 atoms, 2,048 k-points): 23 s on 4 vCPUs (Intel Xeon).", "r²SCAN single point (5 atoms, 864 k-points): 19 s on 4 vCPUs (AMD EPYC).", "Together these used 5.0 vCPU-minutes."]}}